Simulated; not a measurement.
{"formula": "Zn3FeInO6", "space_group": "R3m", "property": "band gap and magnetic moments under pressure", "method": {"name": "r²SCAN+U (U = 2.5 eV on Fe), from cells of slightly less and more volume with the shape and atoms relaxed, at 0 K", "program": "dft", "known_error": "In our tests of r²SCAN on nine mostly stiff crystals without moments, the gap's dE/d ln V was on average 1.0 eV from the measured one and its dE/dP 7 meV per GPa, though a soft crystal's error per GPa can be many times that, and those tests say nothing of a magnet's slopes."}, "notes": ["The remaining notes are on the crystal's structure and ground state.", "In our tests on oxides, the gap in r²SCAN with a U missed measured ones by 0.5 eV on average, and was about as often too wide as too narrow.", "r²SCAN+U can choose the wrong magnetic order, or give one to a crystal that really has none."], "caution": "The crystal's structure or ground state is in some doubt; see the notes after the results.", "values": {"gap_slope_with_pressure_meV_per_GPa": 17.1, "gap_slope_with_log_volume_eV": -2.81, "least_direct_gap_slope_with_log_volume_eV": -2.81, "log_moment_slope_with_log_volume": 0.11, "hydrostatic_bulk_modulus_GPa": 164}, "structure": {"cell": {"a": 3.297, "c": 41.678}, "sites": [["Zn", "3a", 0, 0, 0], ["Zn", "3a", 0, 0, 0.1261], ["Zn", "3a", 0, 0, 0.521], ["Fe", "3a", 0, 0, 0.3964], ["In", "3a", 0, 0, 0.2605], ["O", "3a", 0, 0, 0.0633], ["O", "3a", 0, 0, 0.1734], ["O", "3a", 0, 0, 0.348], ["O", "3a", 0, 0, 0.4451], ["O", "3a", 0, 0, 0.568], ["O", "3a", 0, 0, 0.9532]], "relaxed_in": "r²SCAN+U (U = 2.5 eV on Fe)", "starting_structure": "a calculated one, made by putting other elements into a structure from the Materials Project or the Crystallography Open Database and relaxing it with the learned potential PET-OMat"}, "ground_state": {"method": "r²SCAN+U", "program": "dft", "energy_above_hull_meV_per_atom": 10, "band_gap_eV": 1.85, "magnetic_order": "antiferromagnetic"}, "notes_on_the_results": {"notes": ["With 2% less and more volume (steps of 0.02 in ln V), and the shape and atoms relaxed, in the same magnetic order, the pressure changes by +3.42 and −3.13 GPa, which is a bulk modulus of 164 GPa. Each 1% of volume changes a by 0.32% and c by 0.36%.", "The r²SCAN+U gap changes by +56 meV when squeezed and by −56 meV when stretched, so dE/d ln V is −2.81 eV and dE/dP is 17.1 meV per GPa.", "The gap stays direct, so the least direct gap has nearly the same slope.", "The integral of the spin density's size, which is 0.42 μB per atom, changes by −0.23% when squeezed and by +0.22% when stretched, so d ln m/d ln V is 0.11.", "The remaining notes are on the crystal's structure and ground state.", "A non-collinear magnetic order, of which none was calculated, is likely to be lower.", "In its magnetic order, a distortion shifts atoms by up to 0.02 Å, which is averaged out in the structure that is given."]}, "run_times": {"this_property": ["r²SCAN+U relaxation in a fixed cell, 7 runs (22 atoms, 140 k-points, spin-polarised): from 34 s (2 steps) to 74 s (5 steps) on 16 vCPUs (AMD EPYC), summing to 5.9 min.", "r²SCAN+U single point with band energies, 3 runs (22 atoms, 140 k-points, spin-polarised): from 36 s (bands at 63 k-points) to 41 s (bands at 60 k-points) on 16 vCPUs (AMD EPYC), summing to 1.9 min.", "Together these used 2.1 vCPU-hours."]}}